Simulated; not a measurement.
{"series": "Ions by the loss of X from Ir(C2H4)2X, in the gas", "what_changes": "the ligand X", "about": "These values are gathered from the members' own records, and the series may have further members that aren't given here. A pair of members is compared in the methods that have both. The methods disagree on it if two put it in opposite orders, each by more than any stated margin, and it's otherwise too close to tell if one is within that margin. Signs are counted likewise. A percentage is null where the mean size is within the margin. Agreement between methods doesn't show that they're right.", "quantities": [{"quantity": "the threshold at 0 K of dissociative attachment, with the electron on what is lost, in eV", "methods_and_checks": ["A threshold is the least energy that an electron has to bring for the parts at rest, with no barrier or resonance calculated, and a negative one means that the step gives out energy. Single points in PySCF, in a triple-zeta basis with diffuse functions (quadruple zeta for CCSD(T)), on ωB97X-D3(BJ) structures, with a shared spin–orbit shift and, unless the value is vertical, zero-point energy. A member may never have been made. Each ion has the lowest form that any start reached. Other isomers weren't searched for, and may lie lower. Thresholds of attachment aren't checked against measurements."], "members": [{"member": "e⁻ + IrCp(C2H4)2 → Ir(C2H4)2 + Cp⁻ (X = Cp)", "ωB97M-V": 1.94, "PBE0-D3(BJ)": 2.01, "r²SCAN-D4": 1.89, "B2GP-PLYP-D3(BJ)": 2.19}, {"member": "e⁻ + Ir(MeCp)(C2H4)2 → Ir(C2H4)2 + MeCp⁻ (X = MeCp, methylcyclopentadienyl)", "ωB97M-V": 2.13, "PBE0-D3(BJ)": 2.18, "r²SCAN-D4": 2.04, "B2GP-PLYP-D3(BJ)": 2.4}, {"member": "e⁻ + Ir(EtCp)(C2H4)2 → Ir(C2H4)2 + EtCp⁻ (X = EtCp, ethylcyclopentadienyl)", "ωB97M-V": 2.12, "PBE0-D3(BJ)": 2.17, "r²SCAN-D4": 2.02, "B2GP-PLYP-D3(BJ)": 2.38}, {"member": "e⁻ + Ir(C5Me5)(C2H4)2 → Ir(C2H4)2 + C5Me5⁻ (X = C5Me5, pentamethylcyclopentadienyl)", "ωB97M-V": 2.63, "PBE0-D3(BJ)": 2.63, "r²SCAN-D4": 2.47, "B2GP-PLYP-D3(BJ)": 2.98}, {"member": "e⁻ + Ir(hfac)(C2H4)2 → Ir(C2H4)2 + hfac⁻ (X = hfac, hexafluoroacetylacetonato)", "ωB97M-V": 0.0, "PBE0-D3(BJ)": 0.06, "r²SCAN-D4": 0.12, "B2GP-PLYP-D3(BJ)": 0.23}, {"member": "e⁻ + Ir(Me-amd)(C2H4)2 → Ir(C2H4)2 + Me-amd⁻ (X = Me-amd, N,N'-dimethylacetamidinato)", "ωB97M-V": 1.73, "PBE0-D3(BJ)": 1.86, "r²SCAN-D4": 1.81, "B2GP-PLYP-D3(BJ)": 2.03}], "agreement": {"margin": 0.05, "all methods": {"on_each_member's_sign": {"agree": 5, "disagree": 0, "too_close_to_tell": 1}, "on_each_pair's_order": {"agree": 14, "disagree": 0, "too_close_to_tell": 1}}, "PBE0-D3(BJ) against ωB97M-V": {"on_each_member's_sign": {"agree": 5, "disagree": 0, "too_close_to_tell": 1}, "on_each_pair's_order": {"agree": 14, "disagree": 0, "too_close_to_tell": 1}, "mean_difference": 0.06, "mean_absolute_difference_as_percent_of_the_mean_size": 3.4, "mean_absolute_difference_in_changes_between_members_as_percent_of_their_mean_size": 5.0}, "r²SCAN-D4 against ωB97M-V": {"on_each_member's_sign": {"agree": 5, "disagree": 0, "too_close_to_tell": 1}, "on_each_pair's_order": {"agree": 14, "disagree": 0, "too_close_to_tell": 1}, "mean_difference": -0.0333, "mean_absolute_difference_as_percent_of_the_mean_size": 5.7, "mean_absolute_difference_in_changes_between_members_as_percent_of_their_mean_size": 13.6}, "B2GP-PLYP-D3(BJ) against ωB97M-V": {"on_each_member's_sign": {"agree": 5, "disagree": 0, "too_close_to_tell": 1}, "on_each_pair's_order": {"agree": 14, "disagree": 0, "too_close_to_tell": 1}, "mean_difference": 0.277, "mean_absolute_difference_as_percent_of_the_mean_size": 15.7, "mean_absolute_difference_in_changes_between_members_as_percent_of_their_mean_size": 5.2}}}, {"quantity": "the threshold at 0 K of dissociative ionisation, in eV", "methods_and_checks": ["A threshold is the least energy that an electron has to bring for the parts at rest, with no barrier or resonance calculated, and a negative one means that the step gives out energy. Single points in PySCF, in a triple-zeta basis with diffuse functions (quadruple zeta for CCSD(T)), on ωB97X-D3(BJ) structures, with a shared spin–orbit shift and, unless the value is vertical, zero-point energy. A member may never have been made. Each ion has the lowest form that any start reached. Other isomers weren't searched for, and may lie lower. The check that follows covers only the members that are marked as within it. On 16 measured thresholds of dissociative ionisation (of halomethanes, three hydrides and three carbonyls), ωB97M-V is off by a mean of 0.25 eV (2.1%), which passes the limit of 3% that was set beforehand, as do its trends."], "members": [{"member": "e⁻ + IrCp(C2H4)2 → Ir(C2H4)2⁺ + Cp + 2 e⁻ (X = Cp)", "note": "The triplet of Ir(C2H4)2⁺ lies too close to its singlet to be sure of its spin.", "ωB97M-V": 11.31, "PBE0-D3(BJ)": 11.18, "r²SCAN-D4": 11.04, "B2GP-PLYP-D3(BJ)": 11.45}, {"member": "e⁻ + Ir(MeCp)(C2H4)2 → Ir(C2H4)2⁺ + MeCp + 2 e⁻ (X = MeCp, methylcyclopentadienyl)", "note": "The triplet of Ir(C2H4)2⁺ lies too close to its singlet to be sure of its spin.", "ωB97M-V": 11.32, "PBE0-D3(BJ)": 11.16, "r²SCAN-D4": 11.01, "B2GP-PLYP-D3(BJ)": 11.47}, {"member": "e⁻ + Ir(EtCp)(C2H4)2 → Ir(C2H4)2⁺ + EtCp + 2 e⁻ (X = EtCp, ethylcyclopentadienyl)", "note": "The triplet of Ir(C2H4)2⁺ lies too close to its singlet to be sure of its spin.", "ωB97M-V": 11.37, "PBE0-D3(BJ)": 11.22, "r²SCAN-D4": 11.06, "B2GP-PLYP-D3(BJ)": 11.53}, {"member": "e⁻ + Ir(C5Me5)(C2H4)2 → Ir(C2H4)2⁺ + C5Me5 + 2 e⁻ (X = C5Me5, pentamethylcyclopentadienyl)", "note": "The triplet of Ir(C2H4)2⁺ lies too close to its singlet to be sure of its spin.", "ωB97M-V": 11.48, "PBE0-D3(BJ)": 11.26, "r²SCAN-D4": 11.08, "B2GP-PLYP-D3(BJ)": 11.72}, {"member": "e⁻ + Ir(hfac)(C2H4)2 → Ir(C2H4)2⁺ + hfac + 2 e⁻ (X = hfac, hexafluoroacetylacetonato)", "note": "The triplet of Ir(C2H4)2⁺ lies too close to its singlet to be sure of its spin.", "ωB97M-V": 11.59, "PBE0-D3(BJ)": 11.49, "r²SCAN-D4": 11.6, "B2GP-PLYP-D3(BJ)": 11.82}, {"member": "e⁻ + Ir(Me-amd)(C2H4)2 → Ir(C2H4)2⁺ + Me-amd + 2 e⁻ (X = Me-amd, N,N'-dimethylacetamidinato)", "note": "The triplet of Ir(C2H4)2⁺ lies too close to its singlet to be sure of its spin.", "ωB97M-V": 11.0, "PBE0-D3(BJ)": 10.87, "r²SCAN-D4": 10.84, "B2GP-PLYP-D3(BJ)": 11.22}], "agreement": {"margin": 0.05, "all methods": {"on_each_member's_sign": {"agree": 6, "disagree": 0}, "on_each_pair's_order": {"agree": 10, "disagree": 0, "too_close_to_tell": 5}}, "PBE0-D3(BJ) against ωB97M-V": {"on_each_member's_sign": {"agree": 6, "disagree": 0}, "on_each_pair's_order": {"agree": 11, "disagree": 0, "too_close_to_tell": 4}, "mean_difference": -0.148, "mean_absolute_difference_as_percent_of_the_mean_size": 1.3, "mean_absolute_difference_in_changes_between_members_as_percent_of_their_mean_size": 20.2}, "r²SCAN-D4 against ωB97M-V": {"on_each_member's_sign": {"agree": 6, "disagree": 0}, "on_each_pair's_order": {"agree": 10, "disagree": 0, "too_close_to_tell": 5}, "mean_difference": -0.24, "mean_absolute_difference_as_percent_of_the_mean_size": 2.1, "mean_absolute_difference_in_changes_between_members_as_percent_of_their_mean_size": 72.4}, "B2GP-PLYP-D3(BJ) against ωB97M-V": {"on_each_member's_sign": {"agree": 6, "disagree": 0}, "on_each_pair's_order": {"agree": 13, "disagree": 0, "too_close_to_tell": 2}, "mean_difference": 0.19, "mean_absolute_difference_as_percent_of_the_mean_size": 1.7, "mean_absolute_difference_in_changes_between_members_as_percent_of_their_mean_size": 22.8}}}, {"quantity": "the threshold at 0 K of dissociative attachment, with the electron on what remains, in eV", "methods_and_checks": ["A threshold is the least energy that an electron has to bring for the parts at rest, with no barrier or resonance calculated, and a negative one means that the step gives out energy. Single points in PySCF, in a triple-zeta basis with diffuse functions (quadruple zeta for CCSD(T)), on ωB97X-D3(BJ) structures, with a shared spin–orbit shift and, unless the value is vertical, zero-point energy. A member may never have been made. Each ion has the lowest form that any start reached. Other isomers weren't searched for, and may lie lower. Thresholds of attachment aren't checked against measurements."], "members": [{"member": "e⁻ + IrCp(C2H4)2 → Ir(C2H4)2⁻ + Cp (X = Cp)", "ωB97M-V": 3.05, "PBE0-D3(BJ)": 2.95, "r²SCAN-D4": 2.76, "B2GP-PLYP-D3(BJ)": 3.09}, {"member": "e⁻ + Ir(MeCp)(C2H4)2 → Ir(C2H4)2⁻ + MeCp (X = MeCp, methylcyclopentadienyl)", "ωB97M-V": 3.05, "PBE0-D3(BJ)": 2.94, "r²SCAN-D4": 2.73, "B2GP-PLYP-D3(BJ)": 3.11}, {"member": "e⁻ + Ir(EtCp)(C2H4)2 → Ir(C2H4)2⁻ + EtCp (X = EtCp, ethylcyclopentadienyl)", "ωB97M-V": 3.11, "PBE0-D3(BJ)": 2.99, "r²SCAN-D4": 2.77, "B2GP-PLYP-D3(BJ)": 3.17}, {"member": "e⁻ + Ir(C5Me5)(C2H4)2 → Ir(C2H4)2⁻ + C5Me5 (X = C5Me5, pentamethylcyclopentadienyl)", "ωB97M-V": 3.21, "PBE0-D3(BJ)": 3.04, "r²SCAN-D4": 2.8, "B2GP-PLYP-D3(BJ)": 3.36}, {"member": "e⁻ + Ir(hfac)(C2H4)2 → Ir(C2H4)2⁻ + hfac (X = hfac, hexafluoroacetylacetonato)", "ωB97M-V": 3.32, "PBE0-D3(BJ)": 3.26, "r²SCAN-D4": 3.32, "B2GP-PLYP-D3(BJ)": 3.46}, {"member": "e⁻ + Ir(Me-amd)(C2H4)2 → Ir(C2H4)2⁻ + Me-amd (X = Me-amd, N,N'-dimethylacetamidinato)", "ωB97M-V": 2.73, "PBE0-D3(BJ)": 2.64, "r²SCAN-D4": 2.56, "B2GP-PLYP-D3(BJ)": 2.86}], "agreement": {"margin": 0.05, "all methods": {"on_each_member's_sign": {"agree": 6, "disagree": 0}, "on_each_pair's_order": {"agree": 10, "disagree": 0, "too_close_to_tell": 5}}, "PBE0-D3(BJ) against ωB97M-V": {"on_each_member's_sign": {"agree": 6, "disagree": 0}, "on_each_pair's_order": {"agree": 11, "disagree": 0, "too_close_to_tell": 4}, "mean_difference": -0.108, "mean_absolute_difference_as_percent_of_the_mean_size": 3.5, "mean_absolute_difference_in_changes_between_members_as_percent_of_their_mean_size": 18.6}, "r²SCAN-D4 against ωB97M-V": {"on_each_member's_sign": {"agree": 6, "disagree": 0}, "on_each_pair's_order": {"agree": 10, "disagree": 0, "too_close_to_tell": 5}, "mean_difference": -0.255, "mean_absolute_difference_as_percent_of_the_mean_size": 8.3, "mean_absolute_difference_in_changes_between_members_as_percent_of_their_mean_size": 74.2}, "B2GP-PLYP-D3(BJ) against ωB97M-V": {"on_each_member's_sign": {"agree": 6, "disagree": 0}, "on_each_pair's_order": {"agree": 14, "disagree": 0, "too_close_to_tell": 1}, "mean_difference": 0.0967, "mean_absolute_difference_as_percent_of_the_mean_size": 3.1, "mean_absolute_difference_in_changes_between_members_as_percent_of_their_mean_size": 24.6}}}]}